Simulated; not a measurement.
{"step": "Si• + NH₃ → Si–NH₂ + H", "site": "a dangling bond on Si, backed by three O", "place": "3.6 Å into the amorphous SiO₂ from interface 2, strained Si₀.₇₅Ge₀.₂₅(001) under SiO₂", "stack": "SiO₂ on strained Si₀.₇₅Ge₀.₂₅(001)", "series": ["a molecule that passivates one dangling bond and frees an H atom (at H113, a dangling bond on Si, backed by three O) in a stack of SiO₂ on strained Si₀.₇₅Ge₀.₂₅(001), by the molecule", "the step X• + NH₃ → X–NH₂ + H (X is the site's own atom), at the dangling bonds in a stack of SiO₂ on strained Si₀.₇₅Ge₀.₂₅(001)", "X• + NH₃ → X–NH₂ + H (X is the site's own atom), at the dangling bond that H113 leaves in a stack of SiO₂ on Si(001) (model 3), and in stacks of the same bonding, by the channel's share of Ge"], "model": "The clean cell has 208 atoms and is 10.9 × 10.9 Å in the plane. It repeats 18 Å of Si₀.₇₅Ge₀.₂₅ and 12 Å of amorphous SiO₂, with no vacuum. In the plane the Si₀.₇₅Ge₀.₂₅ has r²SCAN's lattice constant of Si (a = 5.444 Å). The alloy is ordered, but its atoms that bond to the film's anions are all Si, and so are those that bear H. Its band edges are those of a 16-atom cell of another order, which in r²SCAN lay within 0.06 eV (about 10% of the gap) of the mean of six random 64-atom ones. The film is one small, fully bonded network of about 2.2 g/cm³, which stands in for the glass. The channel's atoms with one, two and three bonds to O number 2, 5 and 2 at interface 1, and 2, 5 and 0 at interface 2. The cell has the bonds of a model of SiO₂ on Si(001). That is one of 48 networks that were annealed by switching bonds under a model of springs, with six H atoms on chosen sorts of site. The learned potential PET-MAD relaxed the lowest, and r²SCAN chose among eight for a low energy, a clean gap, a small field in the channel and a usual density. The cell was aged until 47 anneals and pushes with PET-MAD proposed nothing that r²SCAN put 0.01 eV lower. r²SCAN then relaxed its atoms and its period. A real interface has many local structures, and this is only one. The disorder of so small a cell leaves a built-in field of about 0.5 V/nm in the film, in HSE06, which shifts its levels with depth. The alloy's order has two planes of pure Si and two of half Ge in turn, which a trend with depth will follow. The three planes beside interface 2 have no Ge.", "method": "Plane-wave PAW DFT in our DFT code, with waves that fade out about a cutoff of 510 eV and end at 561, the one k-point (¼, ¼, ¼) and 0.01 eV of Gaussian smearing. A model of springs sketched routes for this step, with its possible partners and the sides from which they meet. PET-MAD and another learned potential followed those, and proposed 8 routes. The meta-GGA r²SCAN took a single point at each one's top, and relaxed the ends of each, with all atoms free in a fixed lattice. It ran a climbing-image nudged elastic band of five inner images on 3 of them, and the one with about the lowest top is given, with a preference for the named bonds and for low ends. The screened hybrid HSE06 then relaxed that route's ends and band again. The values in the double range-separated hybrid HISS and the long-range corrected hybrid LC-ωPBE are single points on HSE06's structures. The values in r²SCAN+rVV10 and the GGA RPBE are single points on r²SCAN's structures. The periodic images of each stage's fitted dipole are removed by this study's own model of layered dielectrics. Every functional's start, top and end were solved with a search for lower electronic states. This is one step at one site of one model, and another mechanism can be lower. The energies have no vibrations, tunnelling or temperature.", "known_errors": "Against 10 measured activation energies of H₂'s reaction with dangling bonds and of the H's loss, with zero-point terms, HSE06 was 0.35 eV off on average (16% of their size). That missed our marks, but beat predicting no change between like cases. The others' mean misses were: HISS 0.36 eV (17%), r²SCAN 0.39 eV (18%). At the Si and Ge of a channel, its barriers counted from H₂ in the gas were on average 0.33 eV too low (21%), and its energies to free an H atom 0.48 eV too high (18%). Some of the measured barriers count from H₂ dissolved in the oxide, which could move that first error by 0.1 eV (6%) either way. Those are all in Si, SiGe, SiC or SiO₂, and no other material's, passivant's or step's energy was checked. In 162 cases drawn at random, a wider search from another seed found a top over 0.1 eV lower in r²SCAN for 11, by up to 1.05 eV (65% of its barrier). In 124 cases, VASP's r²SCAN barrier on the same structures differed by 0.01 eV on average (0.9%). A site alone was relaxed once from the clean stack's structure, with no search for lower forms. ", "notes": ["In HSE06 and r²SCAN the step between the relaxed ends differs from its name, as Si112–N209 is bonded at both ends.", "In HSE06 the path passes a well of at least 0.24 eV, so it is more than one step, and only one of its tops was climbed.", "In r²SCAN the program warned that an end may lie above its minimum, which would make the barrier from it too low.", "In r²SCAN another route's end, with the products placed otherwise, lies 1.13 eV under this one's, so the barrier from there is that much higher.", "In HSE06, HISS, r²SCAN, r²SCAN+rVV10 and RPBE the start has an electron in the stack's own bands, or on atoms further from the site. Its energy then may depend on this thin cell, so no barrier or reaction energy uses it.", "In LC-ωPBE the start has spin or a change of bonds elsewhere in the stack. Its energy then depends on this thin cell, so no barrier or reaction energy uses it."], "conventions": "The reaction energy is the end's less the start's. Each is this route's own local minimum, with the reactants or the products side by side, and their lowest form can lie well under it. Atoms keep their numbers in the clean stack, but for added ones and the site's own H, which follow those, and z runs across the layers. Each near atom is given in one periodic image, so a bond may cross the cell's edge. An IAO charge is an atom's charge in our DFT code's intrinsic atomic orbitals.", "bonds_in_HSE06": {"broken": ["N209–H212"]}, "reverse_barrier_eV": {"HSE06": 0.2, "HISS": 0.37, "LC-ωPBE": 0.39, "r²SCAN": 0.09, "r²SCAN+rVV10": 0.09, "RPBE": 0.02}, "eV over the neutral dangling bond alone and NH₃ in the gas": {"top": {"HSE06": 0.15, "HISS": 0.18, "LC-ωPBE": 0.28, "r²SCAN": -0.12, "r²SCAN+rVV10": -0.34, "RPBE": 0.45}, "end": {"HSE06": -0.05, "HISS": -0.19, "LC-ωPBE": -0.12, "r²SCAN": -0.21, "r²SCAN+rVV10": -0.43, "RPBE": 0.44}}, "paths": {"HSE06": {"distance_along_it_angstrom": [0.0, 1.45, 2.56, 3.83, 4.81, 5.96, 6.99], "uncorrected_energy_eV": [0.0, 0.26, 0.03, 1.58, 1.43, 1.46, 1.37], "lengths_angstrom": {"Si112–N209": [1.86, 1.86, 1.86, 1.76, 1.7, 1.69, 1.68], "N209–H212": [1.02, 1.02, 1.02, 1.41, 2.2, 2.88, 2.95]}}, "r²SCAN": {"distance_along_it_angstrom": [0.0, 1.52, 2.52, 3.75, 4.81, 5.69, 6.84], "uncorrected_energy_eV": [0.0, 0.23, 0.05, 1.41, 1.34, 1.37, 1.32], "lengths_angstrom": {"Si112–N209": [1.86, 1.86, 1.86, 1.76, 1.71, 1.69, 1.68], "N209–H212": [1.02, 1.02, 1.02, 1.45, 2.16, 2.49, 2.96]}}}, "hydrogen's_vibrations_in_r²SCAN": {"moving_atoms_with_all_others_held": ["H212"], "harmonic_modes_per_cm": {"start": [1102, 1180, 3332], "top": ["1283i", 633, 700], "end": [153, 229, 313]}, "zero_point_energy_to_add_eV": {"barrier": {"H": -0.265, "D": -0.188}, "reverse_barrier": {"H": 0.04, "D": 0.028}, "reaction_energy": {"H": -0.305, "D": -0.216}}}, "rates": {"about": "Estimates as (kT/h) exp(−barrier/kT), with any zero-point term above, and with no entropy or tunnelling. They are for atoms that already lie as at that end, so the supply of a reactant isn't in them. A barrier under 0.15 eV has none, nor has a path with no top between its ends, or an end that is held or that lies over a dip. The isotope ratio is from the harmonic partition functions of the modes above. An error of 0.1 eV is a factor of 18 at 125 °C, and of 6 at 400 °C.", "reverse at 125 °C": {"log10_per_second": {"HSE06": 9.9, "HISS": 7.7, "LC-ωPBE": 7.5}, "spread_in_decades": 2.4, "rate_over_that_with_D_for_every_moving_H": 1.2}, "reverse at 400 °C": {"log10_per_second": {"HSE06": 11.4, "HISS": 10.1, "LC-ωPBE": 9.9}, "spread_in_decades": 1.5, "rate_over_that_with_D_for_every_moving_H": 1.3}}, "electrons_in_HSE06": {"gap of Si₀.₇₅Ge₀.₂₅, eV": 0.91, "start": {"iao_charges": {"N209": -0.76, "H210": 0.36, "H211": 0.36, "H212": 0.38, "Si112": 1.83}, "hirshfeld_spins": {"Si8": 0.03, "Si7": 0.02, "Si24": 0.02, "Si23": 0.02}}, "top": {"iao_charges": {"N209": -0.84, "H210": 0.34, "H211": 0.34, "H212": -0.04, "Si112": 1.8}, "hirshfeld_spins": {"H212": 0.36, "N209": 0.18, "H115": 0.11}, "localised orbitals over the valence edge of Si₀.₇₅Ge₀.₂₅": [{"eV": 1.2, "spin": "up", "filling": 1.0, "largest_shares": {"H212": 0.4, "N209": 0.16, "H115": 0.12}}]}, "end": {"iao_charges": {"N209": -1.0, "H210": 0.32, "H211": 0.32, "H212": 0.01, "Si112": 1.78}, "hirshfeld_spins": {"H212": 0.82}, "localised orbitals over the valence edge of Si₀.₇₅Ge₀.₂₅": [{"eV": -2.45, "spin": "down", "filling": 1.0, "largest_shares": {"N209": 0.6}}, {"eV": -2.43, "spin": "up", "filling": 1.0, "largest_shares": {"N209": 0.56}}]}}, "ends_in_HSE06": {"start": [{"atom": "N209", "bonds_angstrom": {"H212": 1.021, "H210": 1.024, "H211": 1.028, "Si112": 1.858}, "bond_angles_degrees": [106.7, 107.5, 107.9, 109.4, 111.4, 113.8]}, {"atom": "H210", "bonds_angstrom": {"N209": 1.024}}, {"atom": "H211", "bonds_angstrom": {"N209": 1.028}}, {"atom": "H212", "bonds_angstrom": {"N209": 1.021}}, {"atom": "Si112", "bonds_angstrom": {"O199": 1.579, "O195": 1.586, "O151": 1.603, "N209": 1.858}, "bond_angles_degrees": [102.3, 103.6, 104.2, 110.6, 115.2, 118.6]}], "end": [{"atom": "N209", "bonds_angstrom": {"H211": 1.006, "H210": 1.006, "Si112": 1.678}, "bond_angles_degrees": [112.1, 121.6, 121.8]}, {"atom": "H210", "bonds_angstrom": {"N209": 1.006}}, {"atom": "H211", "bonds_angstrom": {"N209": 1.006}}, {"atom": "H212", "bonds_angstrom": {}}, {"atom": "Si112", "bonds_angstrom": {"O195": 1.617, "O199": 1.623, "O151": 1.647, "N209": 1.678}, "bond_angles_degrees": [103.8, 107.7, 109.2, 109.8, 111.7, 114.7]}]}, "near_atoms_in_HSE06_angstrom": {"start": {"H212": [0.23, -0.24, 0.38], "N209": [0.74, -0.65, 1.16], "H115": [-0.28, 2.75, -0.75], "H210": [1.65, -0.96, 0.82], "H211": [0.9, 0.11, 1.84], "Si112": [-0.18, -2.1, 1.88], "O114": [-0.62, 2.21, -1.47], "O195": [-0.85, -2.74, 0.6], "O162": [-1.47, 2.1, 1.58], "O145": [-1.52, -2.29, -1.86], "O199": [-1.18, -1.43, 2.9], "O178": [0.9, 2.03, 2.69], "Si142": [-0.22, 3.01, 2.05], "Si121": [-1.62, -3.37, -0.68], "O158": [2.93, 1.97, -1.85], "O151": [0.98, -3.05, 2.45], "O143": [3.14, -2.55, 1.17], "O192": [-1.6, -0.68, -3.88], "O157": [0.98, 2.4, -3.6], "Si127": [2.44, 1.78, -3.39], "O172": [2.36, 0.22, -3.8], "O202": [3.09, 0.85, 3.14], "Si129": [-2.14, -0.65, 4.0], "O206": [2.63, -2.25, -3.04], "Si133": [2.34, 2.26, 3.43], "Si130": [2.31, -3.8, 1.85], "O163": [4.91, -0.63, 0.37], "Si140": [4.63, -1.88, 1.37], "O164": [1.82, -4.86, 0.74], "Si120": [3.9, -0.33, 3.94], "O170": [4.68, -1.27, 2.86]}, "top, those over 0.1 Å from the start": {"H212": [0.0, 0.0, 0.0], "N209": [0.65, -0.64, 1.08], "H115": [-0.52, 1.44, -1.07], "H210": [1.54, -0.86, 0.64], "H211": [0.8, 0.14, 1.71], "O114": [-0.72, 2.34, -1.43], "O195": [-0.9, -2.82, 0.65], "O157": [0.96, 2.33, -3.54], "O164": [1.92, -4.82, 0.64]}, "end, those over 0.1 Å from the start": {"H212": [0.58, -0.34, -1.79], "N209": [0.52, -0.63, 1.14], "H210": [1.01, -0.66, 0.26], "H211": [0.8, 0.15, 1.71], "Si112": [-0.14, -2.02, 1.82], "O114": [-0.77, 2.29, -1.54], "O195": [-0.89, -2.87, 0.67], "O199": [-1.17, -1.55, 2.98], "O143": [3.17, -2.64, 1.13]}}, "other_routes_in_r²SCAN": ["Its top lies 0.17 eV over the given one's, and in it Si112–N209 doesn't change as named.", "Its top lies 0.18 eV over the given one's, and in it Si112–N209 doesn't change as named."], "run_times": ["r²SCAN relaxation in our DFT code (208 atoms): 37 s on 16 vCPUs (AMD EPYC).", "r²SCAN single point with a search for lower states in our DFT code, 5 runs (207 to 211 atoms): 97 to 617 s each on 16 vCPUs (AMD EPYC, AMD EPYC 9755, Intel Xeon, Intel Xeon 6975P-C).", "sketches of the reaction's routes from a model of springs: 4 s on 2 vCPUs (AMD EPYC).", "searches for saddles and their ends with a learned potential, and not DFT (211 atoms): 227 s on one shared H100.", "r²SCAN single point in our DFT code, 8 runs (211 atoms): 71 to 419 s each on 16 vCPUs (AMD EPYC, Intel Xeon).", "r²SCAN relaxation of a reaction's end in our DFT code, 17 runs (207 to 211 atoms): 80 to 1,782 s each on 16 vCPUs (AMD EPYC, AMD EPYC 9755, Intel Xeon).", "search of the reaction's routes with the learned potential PET-MAD (211 atoms): 890 s on 16 vCPUs (AMD EPYC).", "r²SCAN elastic band in our DFT code, 3 runs (211 atoms): 3,671 to 11,194 s each on 16 vCPUs (Intel Xeon).", "HSE06 relaxation in our DFT code (208 atoms): 221 s on 16 vCPUs (AMD EPYC).", "HSE06 single point with a search for lower states in our DFT code, 4 runs (208 to 211 atoms): 32 to 63 s each on one H100.", "HSE06 relaxation of a reaction's end in our DFT code, 2 runs (211 atoms): 20 s each on one H100.", "HSE06 elastic band in our DFT code (211 atoms): 379 s on one H100.", "HSE06 relaxation of a reaction's end in our DFT code (207 atoms): 14 s on one H200.", "HSE06 single point with a search for lower states in our DFT code (207 atoms): 27 s on one H200.", "HISS single point with a search for lower states in our DFT code, 3 runs (211 atoms): 44 to 72 s each on one H100.", "HISS single point with a search for lower states in our DFT code, 2 runs (207 to 208 atoms): 58 to 65 s each on one H200.", "RPBE single point with a search for lower states in our DFT code, 5 runs (207 to 211 atoms): 51 to 520 s each on 16 vCPUs (AMD EPYC, Intel Xeon).", "r²SCAN+rVV10 single point with a search for lower states in our DFT code, 5 runs (207 to 211 atoms): 75 to 353 s each on 16 vCPUs (AMD EPYC, AMD EPYC 9755).", "LC-ωPBE single point with a search for lower states in our DFT code, 3 runs (211 atoms): 59 to 88 s each on one H100.", "LC-ωPBE single point with a search for lower states in our DFT code, 2 runs (207 to 208 atoms): 53 to 63 s each on one H200.", "r²SCAN displacements of hydrogen in our DFT code, 3 runs (211 atoms): 246 to 781 s each on 16 vCPUs (AMD EPYC, Intel Xeon)."]}